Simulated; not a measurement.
{"formula": "K2TcCl6", "space_group": "Fm-3m", "property": "dielectric response", "method": {"name": "r²SCAN+rVV10 finite displacements for the vibrations and the Born charges, by forces and Berry phases, and HSE06 perturbation theory for the electronic permittivity, at 0 K, in its magnetic order and averaged over that order's domains", "program": "dft", "known_error": "In our tests of this method on magnetic insulators in which HSE06 gave a value, most of them with a U, the electronic permittivity was typically 5% from the measured one (12 crystals, whose mean errors reached 10%), and the static one typically 7% (15, many measured at room temperature, whose mean errors reached 21%), but no tested crystal had a moment on a 4d or 5d metal."}, "notes": ["Perturbation theory here doesn't take r²SCAN with spin, so the electronic permittivity is HSE06's, on the same structure.", "The indices and the reflectance, at normal incidence, hold well below the gap and above the vibrations, and the polarisability is by Clausius and Mossotti's relation.", "Tensors have x along a and y in the plane of a and b, and a Born tensor is that of the atom at its site's listed position, with a row for each direction of the field.", "The listed frequencies are harmonic, at Γ and transverse, with each degenerate set given once, and a negative one is imaginary. Stability away from Γ wasn't calculated.", "The remaining notes are on the crystal's structure and ground state.", "Without a U, the gap in r²SCAN+rVV10 of a compound with moments on an open d shell can be several times too narrow.", "r²SCAN+rVV10 can choose the wrong magnetic order, or give one to a crystal that really has none."], "caution": "Some of these results are doubtful; see the notes after them.", "values": {"static_permittivity": null, "electronic_permittivity": 3.19, "ionic_permittivity": null, "refractive_index": 1.79, "principal_refractive_indices": [1.786, 1.786, 1.786], "birefringence": 0.0, "reflectance_below_the_gap": 0.08, "electronic_polarisability_Å3_per_formula_unit": 23.1, "static_permittivity_tensor": null, "electronic_permittivity_tensor": [[3.19, 0, 0], [0, 3.19, 0], [0, 0, 3.19]], "born_charges_e": [{"site": "K", "mean": 1.23}, {"site": "Tc", "mean": 3.48}, {"site": "Cl", "mean": -0.99, "tensor": [[-1.84, 0, 0], [0, -0.57, 0], [0, 0, -0.57]]}], "infrared_active_frequencies_cm-1": [77, 182, 334], "permittivity_that_each_adds": null, "other_optical_frequencies_cm-1": [-23, 77, 122, 176, 281, 346], "highest_polar_longitudinal_frequency_cm-1": 366}, "structure": {"cell": {"a": 9.712}, "sites": [["K", "8c", 0.25, 0.25, 0.25], ["Tc", "4a", 0, 0, 0], ["Cl", "24e", 0.2426, 0, 0]], "relaxed_in": "r²SCAN+rVV10", "starting_structure": "a calculated one from the Materials Project"}, "ground_state": {"method": "r²SCAN+rVV10", "program": "dft", "energy_above_hull_meV_per_atom": 0, "magnetic_order": "antiferromagnetic"}, "notes_on_the_results": {"notes": ["The static permittivity is too unsure to count as a result. A vibration at Γ is imaginary, at 23i cm⁻¹, so in r²SCAN+rVV10 the crystal would distort, unless zero-point motion or heat holds it. The ions' response holds only at a minimum. Moving the atoms along the vibration at 23i cm⁻¹ would lower the space group to I4/m, R-3 or C2/m, or further, depending on how its components are combined. As calculated, the static permittivity would be 7.26.", "The lowest optical vibration's kinetic energy is 100% Cl, and the highest one's 100% Cl.", "The structure's symmetry forbids piezoelectricity.", "For comparison, the crystal was relaxed again and calculated wholly in PBEsol, with a U of 3.5 eV on Tc, without dispersion forces. Its volume there is 2.0% larger. Its gap on the k-mesh is then 2.54 eV. That gives a mean electronic permittivity of 3.36 and no firm static one, with the lowest vibration at 29i cm⁻¹. That relaxation, and any run in PBEsol with phonons or Berry phases, count in this record's times, but not in its values."]}, "run_times": {"this_property": ["r²SCAN+rVV10 finite-difference Γ-point phonons with their ground state (18 atoms, 36 k-points, spin-polarised): 77 s on 16 vCPUs (AMD EPYC).", "r²SCAN+rVV10 single point with Berry-phase polarisation, 11 runs (18 atoms, 75 k-points, spin-polarised): 9 to 31 s each on 16 vCPUs, summing to 3.2 min.", "HSE06 single point (18 atoms, 18 k-points, spin-polarised): 23 s on 16 vCPUs (AMD EPYC).", "HSE06 DFPT permittivity and Born charges with their ground state (18 atoms, 18 k-points, further k-points of its own for the field's response, spin-polarised): 3.3 min on 32 vCPUs (AMD EPYC).", "PBEsol+U single point, 2 runs (18 atoms, spin-polarised): 12 s (36 k-points) and 19 s (96 k-points) on 4 vCPUs (AMD EPYC).", "PBEsol+U relaxation (18 atoms, 36 k-points, spin-polarised, 5 steps): 10 s on 16 vCPUs (AMD EPYC).", "PBEsol+U single point with band energies, 2 runs (18 atoms, 96 k-points, spin-polarised): 14 s (bands at 16 k-points) and 16 s (bands at 34 k-points) on 16 vCPUs (AMD EPYC).", "PBEsol+U DFPT Γ-point phonons, permittivity and Born charges with their ground state (18 atoms, 36 k-points, further k-points of its own for the field's response, spin-polarised): 78 s on 16 vCPUs (AMD EPYC).", "Together these used 3.6 vCPU-hours."]}}